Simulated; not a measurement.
{"material": "Ru₂Si on CdS(10-10)", "family": "semiconductors under one contact", "design": {"semiconductor": "CdS", "face": "(10-10)", "contact": "Ru2Si"}, "name": "Ru₂Si on CdS(10-10)", "semiconductor": "CdS", "semiconductor_face": "(10-10)", "contact": "Ru2Si", "contact_structure": "Co₂Si type", "contact_space_group": "Pnma", "spin": "none, so any magnetic order is left out", "terminating_element": null, "segregated_element": null, "method": "Periodic cells of alternating semiconductor and contact, each with two interfaces and its own orientation of the contact, which takes the strain. The learned potential PET-MAD chose each cell's endings and arrangement. Our DFT code then relaxed all but the semiconductor's middle in r²SCAN (PAW, 480 eV). A barrier joins r²SCAN's Fermi level to the bulk's HSE06 band edges through the electrostatic potential in that middle, with spin–orbit coupling in the valence edge. It and the interface energy are means of the cell's two interfaces. The interface energy is against the bulk semiconductor and the strained contact, whose strain energy is the learned potential's, at the chemical potentials given, which are in the middle of any range that is left free, and against the pure element for any added atoms. That with no reservoir has each cell at the potentials that favour it least, of those that the two crystals allow. A relaxation has settled once its forces are under 0.12 eV/Å and the next step promises under 0.03 eV, or once they are under 0.35 eV/Å and two steps have gained under 0.03 eV.", "check_against_measurements": {"summary": "The calculated electron barriers were compared with 84 published values, for cleanly laid metals and a few silicides on 16 semiconductors, and their difference between two semiconductors under one contact was 0.42 eV off (root mean square), or 0.38 eV without two partly finished cases. Diamond, SiC, GaN and ZnO were then set aside, as their barriers had been 0.6 to 1.2 eV off in separate checks of changing the contact, and on the other eleven it was 0.30 eV off, against 0.58 eV for predicting none, with barriers that were 0.16 eV too low on average, and nearly 0.4 eV on ZnS, ZnTe and CdTe. The difference between two contacts on one III–V crystal was worse than predicting none, and so was that between two nitrides or other such compounds on Si or Ge. On Ge, counting a later comparison, six of the seven contacts that were calculated under 0.35 eV measure 0.49 to 0.60. The ordered alloys, InAs, GaSb, AlSb, AlP, BP, BAs, BeTe, CdSe, the polar faces of CdS, compound contacts on any of these but Si and Ge, hole barriers, interface energies and the effect of changing the face are unchecked.", "properties": {"electron barrier": {"bar": "missed, with an error in a change of 0.42 eV, against a bar of 0.40 and 1.50 for predicting no change, once two partly finished cases are counted", "least_change_taken_as_resolved": "0.45 eV"}}, "failed": {"a barrier's change between two contacts on one III–V crystal": "an error in a change of 0.22 eV, against a bar of 0.40 and 0.17 for predicting no change", "a barrier's change between two nitrides or other such compounds on Si or Ge": "an error in a change of 0.36 eV, against a bar of 0.40 and 0.26 for predicting no change"}}, "notes": ["with one cell, the barrier is that of the arrangement found, and another search could give a different one", "every interface is clean and at 0 K; the search lets the outer 3 to 4 Å of each crystal mix, which for a reactive metal can take up most or all of the contact, as that may be only 11 Å thick", "the search is short and can miss the lowest arrangement, and the barriers have no image lowering or band bending", "the k-mesh is shifted to leave out the zone's centre, so states at a band's very edge aren't sampled; a negative barrier means that the Fermi level lies in the band, and its size is rough", "VASP supplied the band edges' small steps from the k-mesh to the true extrema, and the spin–orbit shift"], "caution": "Some of these results are doubtful; see the notes after them.", "electron_barrier_eV": 0.1, "hole_barrier_eV": 2.06, "hse06_band_gap_eV": 2.16, "interface_energy_J_per_m2": 1.28, "interface_energy_with_no_reservoir_J_per_m2": 1.75, "values_are": "means over the cells", "cells_without_a_result": 0, "barrier_standard_error_eV": 0.15, "barrier_standard_error_is": "from the difference between a cell's two interfaces", "chemical_potentials_against_the_elements_eV": {"Cd": -0.81, "S": -0.81, "Ru": -0.3, "Si": -0.6}, "cells": [{"contact_face": "(100)", "contact_strains_percent": [0.9, -5.4], "area_angstrom2": 56.5, "formula": "Cd28Ru33S28Si22", "electron_barrier_eV": 0.1, "hole_barrier_eV": 2.06, "interface_energy_J_per_m2": 1.28, "rough_electron_barriers_at_the_semiconductors_upper_and_lower_faces_from_the_field_in_its_middle_eV": [-0.05, 0.26], "k_mesh": [4, 4, 1], "largest_force_eV_per_angstrom": 0.062, "relaxation_settled": true, "thickest_mixed_layer_angstrom": 0.0, "contact_atoms": 55, "contact_atoms_over_3.6_angstrom_from_the_semiconductors": 37, "structure_from_the_learned_potential": {"lattice_angstrom": [[4.17, 6.778, 0.0], [-4.17, 6.778, 0.0], [-1.309, 3.979, 38.093]], "species": ["Si", "Si", "Ru", "Ru", "Ru", "Ru", "Ru", "Ru", "Si", "Si", "Ru", "Si", "Ru", "Si", "Ru", "Si", "Cd", "Cd", "S", "S", "S", "Cd", "S", "Cd", "Cd", "S", "Cd", "S", "Cd", "S", "Cd", "S", "Cd", "S", "Cd", "S", "Cd", "S", "Cd", "S", "Cd", "S", "Cd", "S", "Cd", "S", "Cd", "S", "Cd", "S", "Cd", "S", "Cd", "S", "Cd", "S", "Cd", "S", "Cd", "S", "S", "Cd", "S", "Cd", "Cd", "S", "Cd", "S", "S", "S", "Cd", "Cd", "Si", "Si", "Si", "Si", "Ru", "Ru", "Si", "Ru", "Ru", "Ru", "Ru", "Ru", "Ru", "Si", "Si", "Si", "Si", "Ru", "Ru", "Ru", "Ru", "Ru", "Ru", "Ru", "Ru", "Si", "Si", "Si", "Si", "Ru", "Ru", "Ru", "Ru", "Ru", "Ru", "Ru", "Ru", "Si", "Si"], "cartesian_positions_angstrom": [[-0.837, 11.345, -16.249], [-3.009, 7.93, -16.163], [1.349, 5.774, -16.171], [-0.888, 2.362, -15.845], [-0.894, 6.744, -15.183], [0.871, 10.371, -15.026], [1.52, 3.359, -14.853], [3.731, 6.513, -14.88], [-0.787, 8.868, -14.132], [-2.618, 5.677, -14.021], [1.493, 7.85, -13.9], [1.028, 5.541, -13.87], [-0.886, 4.15, -13.596], [-0.282, 1.912, -13.613], [-2.5, 7.716, -12.96], [1.257, 9.971, -12.764], [3.416, 6.435, -11.996], [0.109, 7.208, -11.505], [-0.098, 4.542, -11.319], [0.153, 10.856, -11.111], [-2.255, 7.61, -10.525], [1.917, 3.347, -10.373], [2.191, 7.579, -10.053], [-1.761, 3.314, -9.854], [-2.118, 6.837, -7.975], [2.077, 4.116, -7.905], [2.078, 6.655, -7.708], [-2.076, 4.307, -7.624], [0.046, 3.361, -6.573], [0.017, 0.812, -6.638], [-0.037, 10.13, -6.6], [-0.045, 7.581, -6.663], [0.0, 0.003, -4.214], [0.0, 11.004, -4.214], [0.0, 6.781, -4.214], [0.0, 4.226, -4.214], [2.085, 3.392, -3.01], [-2.085, 7.615, -3.01], [-2.085, 3.392, -3.01], [2.085, 7.615, -3.01], [-2.085, 6.781, -0.602], [-2.085, 4.226, -0.602], [2.085, 6.781, -0.602], [2.085, 4.226, -0.602], [0.0, 10.169, 0.602], [0.0, 7.615, 0.602], [0.0, 3.392, 0.602], [0.0, 0.837, 0.602], [0.0, 6.781, 3.01], [0.0, 4.226, 3.01], [0.0, 0.003, 3.01], [0.0, 11.004, 3.01], [-2.085, 3.392, 4.214], [2.085, 7.615, 4.214], [2.085, 3.392, 4.214], [-2.085, 7.615, 4.214], [2.101, 6.731, 6.578], [2.116, 4.185, 6.643], [-2.1, 6.761, 6.594], [-2.077, 4.208, 6.638], [0.014, 7.647, 7.721], [0.014, 3.325, 7.781], [-0.015, 0.763, 7.858], [0.03, 10.205, 7.902], [-0.078, 6.667, 9.99], [0.033, 4.162, 10.171], [4.122, 6.623, 10.227], [0.036, 10.887, 10.376], [-2.076, 7.488, 11.316], [1.993, 7.637, 11.39], [2.054, 3.772, 11.751], [-1.972, 3.854, 11.835], [1.156, 6.693, 13.179], [-1.797, 6.495, 13.279], [0.432, 2.432, 13.556], [-0.426, 12.032, 13.844], [2.371, 8.618, 13.765], [-0.037, 4.878, 13.8], [0.272, 9.595, 14.169], [2.272, 3.501, 14.56], [-3.526, 7.156, 14.757], [-2.451, 4.479, 14.919], [-0.462, 7.508, 14.949], [2.044, 6.212, 15.345], [-0.18, 2.869, 15.813], [-2.249, 8.609, 16.311], [-0.137, 12.07, 16.304], [1.905, 8.526, 16.171], [-0.084, 5.21, 16.197], [-0.14, 9.714, 16.671], [-2.1, 6.265, 16.951], [-0.456, 0.725, 17.556], [1.762, 4.269, 17.452], [-1.899, 3.743, 17.684], [0.435, 7.162, 17.656], [-2.067, 8.485, 18.597], [0.105, 11.82, 18.575], [0.033, 2.82, 18.722], [2.19, 6.136, 18.963], [0.055, 9.534, 19.118], [-2.038, 6.244, 19.325], [2.123, 8.47, 19.535], [0.052, 5.072, 19.447], [0.158, 0.401, 20.274], [2.363, 3.86, 20.229], [-2.308, 4.207, 20.461], [-0.303, 7.524, 20.5], [-0.044, 2.882, 21.173], [1.888, 6.25, 21.337], [-2.162, 8.582, 21.726], [-0.117, 12.068, 21.717]]}, "structure_relaxed_in_r2scan": {"lattice_angstrom": [[4.17, 6.778, 0.0], [-4.17, 6.778, 0.0], [-1.297, 4.004, 38.152]], "species": ["Si", "Si", "Ru", "Ru", "Ru", "Ru", "Ru", "Ru", "Si", "Si", "Ru", "Si", "Ru", "Si", "Ru", "Si", "Cd", "Cd", "S", "S", "S", "Cd", "S", "Cd", "Cd", "S", "Cd", "S", "Cd", "S", "Cd", "S", "Cd", "S", "Cd", "S", "Cd", "S", "Cd", "S", "Cd", "S", "Cd", "S", "Cd", "S", "Cd", "S", "Cd", "S", "Cd", "S", "Cd", "S", "Cd", "S", "Cd", "S", "Cd", "S", "S", "Cd", "S", "Cd", "Cd", "S", "Cd", "S", "S", "S", "Cd", "Cd", "Si", "Si", "Si", "Si", "Ru", "Ru", "Si", "Ru", "Ru", "Ru", "Ru", "Ru", "Ru", "Si", "Si", "Si", "Si", "Ru", "Ru", "Ru", "Ru", "Ru", "Ru", "Ru", "Ru", "Si", "Si", "Si", "Si", "Ru", "Ru", "Ru", "Ru", "Ru", "Ru", "Ru", "Ru", "Si", "Si"], "cartesian_positions_angstrom": [[-0.847, 11.36, -16.282], [-3.024, 7.959, -16.19], [1.339, 5.778, -16.192], [-0.874, 2.397, -15.876], [-0.905, 6.762, -15.178], [0.865, 10.359, -15.034], [1.537, 3.361, -14.838], [3.699, 6.524, -14.856], [-0.788, 8.878, -14.117], [-2.624, 5.68, -14.039], [1.476, 7.853, -13.888], [1.054, 5.558, -13.89], [-0.874, 4.164, -13.616], [-0.24, 1.931, -13.658], [-2.495, 7.722, -12.962], [1.284, 9.934, -12.776], [3.496, 6.441, -11.981], [0.13, 7.226, -11.49], [-0.138, 4.578, -11.273], [0.18, 10.814, -11.114], [-2.224, 7.616, -10.514], [1.898, 3.348, -10.419], [2.243, 7.589, -10.036], [-1.772, 3.321, -9.82], [-2.141, 6.846, -7.997], [2.071, 4.118, -7.904], [2.067, 6.649, -7.713], [-2.086, 4.323, -7.581], [0.044, 3.359, -6.582], [0.005, 0.817, -6.622], [-0.049, 10.119, -6.611], [-0.057, 7.578, -6.658], [0.0, 0.003, -4.214], [0.0, 11.004, -4.214], [0.0, 6.781, -4.214], [0.0, 4.226, -4.214], [2.085, 3.392, -3.01], [-2.085, 7.615, -3.01], [-2.085, 3.392, -3.01], [2.085, 7.615, -3.01], [-2.085, 6.781, -0.602], [-2.085, 4.226, -0.602], [2.085, 6.781, -0.602], [2.085, 4.226, -0.602], [0.0, 10.169, 0.602], [0.0, 7.615, 0.602], [0.0, 3.392, 0.602], [0.0, 0.837, 0.602], [0.0, 6.781, 3.01], [0.0, 4.226, 3.01], [0.0, 0.003, 3.01], [0.0, 11.004, 3.01], [-2.085, 3.392, 4.214], [2.085, 7.615, 4.214], [2.085, 3.392, 4.214], [-2.085, 7.615, 4.214], [2.106, 6.697, 6.568], [2.134, 4.157, 6.636], [-2.096, 6.733, 6.59], [-2.049, 4.187, 6.627], [0.021, 7.595, 7.71], [0.028, 3.278, 7.782], [-0.013, 0.724, 7.843], [0.057, 10.143, 7.868], [0.039, 6.595, 9.996], [0.182, 4.093, 10.152], [4.127, 6.569, 10.214], [0.162, 10.83, 10.322], [-2.025, 7.383, 11.263], [2.038, 7.542, 11.411], [2.233, 3.444, 11.662], [-1.836, 3.836, 11.794], [1.171, 6.639, 13.234], [-1.853, 6.503, 13.304], [0.371, 2.479, 13.539], [-0.445, 12.061, 13.924], [2.303, 8.643, 13.719], [-0.141, 4.945, 13.911], [0.26, 9.635, 14.188], [2.231, 3.527, 14.429], [-3.562, 7.206, 14.735], [-2.509, 4.539, 14.94], [-0.53, 7.584, 14.946], [2.028, 6.255, 15.4], [-0.184, 2.916, 15.785], [-2.283, 8.69, 16.306], [-0.189, 12.135, 16.381], [1.892, 8.563, 16.205], [-0.119, 5.253, 16.309], [-0.155, 9.775, 16.694], [-2.171, 6.321, 16.952], [-0.45, 0.777, 17.57], [1.729, 4.299, 17.51], [-1.863, 3.822, 17.679], [0.368, 7.23, 17.706], [-2.082, 8.505, 18.585], [0.078, 11.839, 18.635], [0.02, 2.85, 18.828], [2.169, 6.206, 18.986], [0.025, 9.555, 19.145], [-2.039, 6.279, 19.332], [2.111, 8.526, 19.559], [0.051, 5.104, 19.517], [0.181, 0.464, 20.328], [2.335, 3.876, 20.295], [-2.317, 4.261, 20.499], [-0.314, 7.552, 20.523], [-0.065, 2.934, 21.27], [1.901, 6.287, 21.376], [-2.176, 8.627, 21.714], [-0.103, 12.11, 21.766]]}}], "notes_on_the_results": {"notes": ["at electron barriers under 0.18 eV the Fermi level is inside r²SCAN's own conduction band, whose electrons may hold the barrier up", "the search could add or remove atoms at the chemical potentials given, as if from a reservoir, and the interface energy includes what that gained; had the two crystals been their only source, with pure elements left over, the same cells would give 1.75 J/m², or less if those elements reacted in turn", "the calculated gap is 0.2 to 0.4 eV narrower than the measured one"]}, "run_times": ["structure search with the learned potential PET-MAD (111 atoms): 915 s on 16 vCPUs (AMD EPYC).", "r²SCAN relaxation in our DFT code (111 atoms): 143 s on 16 vCPUs (Intel Xeon).", "r²SCAN single point in our DFT code (111 atoms): 654 s on 16 vCPUs (AMD EPYC)."]}